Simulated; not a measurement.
{"formula": "Cu2HgGeTeSe3", "space_group": "Cm", "property": "surface energy and work function", "of": {"face": "(0 0 1)", "terminations": ["half a plane of Cu, with 2 Se at 1.20 Å beneath it as cut", "half a plane of Cu, with Te at 1.28 Å beneath it as cut"]}, "method": {"name": "r²SCAN+rVV10 on a slab", "program": "dft", "known_error": "In our r²SCAN tests, work functions were 0.2 eV too low on average and up to 0.7 (37 faces of 16 crystals), and five elements' mean surface energies within 21% of measurement; compounds' are untested."}, "notes": ["The surface stress is rough: in our test on one face of a metal, it went from 0.8 to 1.9 N/m with the mesh and the thickness.", "The cut leaves half of one plane on each side, and a face that ends in a whole plane can have very different values.", "The cut breaks 8.7 Cu–Se (2.39 to 2.41 Å) and 2.9 Cu–Te (2.54 Å) bonds per nm², for the two new faces together.", "The slab's two sides differ, so its energy and stress are their means, and any pair of numbers is in the order of the terminations.", "The slab is bare and stoichiometric. A learned potential (PET-OMat) chose its cut and starting positions, from which r²SCAN+rVV10 relaxed it, with its middle held. A reconstruction may have been missed, and no other thickness was tried.", "The values leave out spin–orbit coupling.", "The remaining notes are on the crystal's structure and ground state.", "r²SCAN+rVV10 puts Cu's and Ag's filled d levels too high, so such a compound's gap is typically 0.6 to 1.1 eV too narrow, and can close."], "caution": "Some of these results are doubtful; see the notes after them.", "structure": {"cell": {"a": 8.31, "b": 8.282, "c": 6.941, "beta": 126.05}, "sites": [["Cu", "4b", 0, 0.236, 0], ["Hg", "2a", 0.49, 0, 0.483], ["Ge", "2a", 0.9752, 0, 0.4796], ["Te", "2a", 0.3611, 0, 0.7716], ["Se", "2a", 0.8885, 0, 0.7549], ["Se", "4b", 0.3536, 0.2706, 0.2137]], "relaxed_in": "r²SCAN+rVV10", "starting_structure": "a calculated one from the Open Quantum Materials Database", "slab": {"atoms": 24, "thickness_A": 16.8, "surface_cell": {"a": 5.87, "b": 5.87, "gamma": 90.2}}}, "values": {"mean_surface_energy_J_per_m2": 0.44, "work_function_eV": null, "mean_tensile_surface_stress_averaged_over_directions_N_per_m": 0.2, "outer_atoms_move_out_from_slab_middle_A": [{"Cu": -1.13}, {"Cu": -1.21}]}, "ground_state": {"method": "r²SCAN+rVV10", "program": "dft", "energy_above_hull_meV_per_atom": 25, "magnetic_order": "none"}, "notes_on_the_results": {"notes": ["The crystal has next to no gap, but the slab has one of 0.34 eV, and its Fermi level is taken at the middle of that. So its levels are unreliable, and aren't given as values.", "Relaxing moves Cu atoms by up to 1.2 Å, so the values are of a face that has rearranged, and may no longer end as it was cut."]}, "run_times": {"this_property": ["The learned potential PET-OMat, first guess at the structure, which DFT may not use (8 atoms): 7 s on 4 vCPUs (Intel Xeon).", "The learned potential PET-OMat, screening and relaxations of candidate slabs, 3 runs (at most 112 atoms): from 58 s (1 face) to 6.8 min (13 faces) on 16 vCPUs (AMD EPYC), summing to 8.9 min.", "r²SCAN+rVV10 relaxation in a fixed cell, 5 runs (cell with vacuum): from 1.7 min (24 atoms, 42 k-points, 6 steps) to 4.1 min (48 atoms, 24 k-points, 8 steps) on 16 vCPUs (AMD EPYC), summing to 14 min.", "r²SCAN+rVV10 single point, 10 runs: from 38 s (8 atoms, 1,200 k-points) to 3.1 min (48 atoms, 40 k-points, cell with vacuum) on 16 vCPUs (AMD EPYC), summing to 17 min.", "r²SCAN+rVV10 single point with band energies, 3 runs (cell with vacuum): from 2.4 min (24 atoms, 100 k-points, bands at 38 k-points) to 4.9 min (48 atoms, 40 k-points, bands at 17 k-points) on 16 vCPUs (AMD EPYC), summing to 11 min.", "Together these used 13 vCPU-hours.", "These runs were for 5 cuts of its faces together."]}}